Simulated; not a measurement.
{"formula": "SrPd4Pt2", "space_group": "I4/mmm", "property": "electric field gradients and quadrupole couplings", "method": {"name": "r²SCAN", "program": "our DFT code", "known_error": "In our tests on 74 crystals, 83 quadrupole couplings of various elements lay typically 10% from the measured ones, and within 25% four times in five, though small ones can be far off."}, "notes": ["The gradients are for atoms at rest. Vzz is the tensor's principal value of largest size. A coupling is the size of eQVzz/h, for the isotope's tabulated quadrupole moment Q (Stone, IAEA, INDC(NDS)-0833, 2021). The gradients are calculated with harder PAW data than usual, which can change the gradients at elements other than Pt by about a tenth.", "Spin–orbit coupling is left out, which can move the gradients at and beside Pt. In our tests it moved some heavy elements' by next to nothing, and Bi's in Bi₂Se₃ by over half.", "The gradient at Pd and Pt is what is left of large parts that cancel. In our repeats of gradients over 0.3 × 10²¹ V/m² that passed our other checks, our DFT code's and VASP's sizes differed by over a quarter at 3 of 36 sites of Pd and 12 of 55 of Pt."], "caution": "Some of these results are doubtful; see the notes after them.", "structure": {"cell": {"a": 6.779, "c": 5.313}, "sites": [["Sr", "2a", 0, 0, 0], ["Pd", "8h", 0.2989, 0.2989, 0], ["Pt", "4d", 0, 0.5, 0.25]], "relaxed_in": "r²SCAN", "starting_structure": "a calculated one from the Alexandria database"}, "values": {"sites": {"Sr": {"Vzz_1e21_V_per_m2": 1.52, "asymmetry": 0.0, "isotope": "87Sr", "quadrupole_coupling_size_MHz": 11.2, "highest_NQR_line_MHz": 1.87}, "Pd": {"Vzz_1e21_V_per_m2": 4.16, "asymmetry": 0.98, "isotope": "105Pd", "quadrupole_coupling_size_MHz": 66.3, "highest_NQR_line_MHz": 17.6}}}, "ground_state": {"method": "r²SCAN", "program": "our DFT code", "energy_above_hull_meV_per_atom": 71, "magnetic_order": "none"}, "notes_on_the_results": {"notes": ["At Pt, a coarser mesh of k-points changes the gradient by 7%.", "By Löwdin's projections, Pt's d orbitals hold 8.95 electrons, and dxy + dx²−y² − (dxz + dyz)/2 − dz² is +0.16, with z along the axis of Vzz. These counts move charge from anions to cations, so they compare only between sites with like neighbours, and to about 0.03 electron. A positive imbalance makes Vzz more positive, but uneven p orbitals, which aren't counted, often outweigh it.", "At Sr and Pd, a coarser mesh of k-points may change the gradient by up to a quarter, or by 0.04 × 10²¹ V/m² where it is small.", "Where the asymmetry is near 1, Vzz's sign and axis say little."]}, "run_times": {"this_property": ["Our DFT code, r²SCAN single point with electric field gradients (7 atoms, 16×16×16 k-mesh, 800 eV cutoff): 19 s on 16 vCPUs (AMD EPYC).", "Our DFT code, r²SCAN single point with electric field gradients (7 atoms, 1,536 k-points, 800 eV cutoff): 40 s on 4 vCPUs (AMD EPYC).", "Our DFT code, r²SCAN single point (7 atoms, 720 k-points): 16 s on 4 vCPUs (AMD EPYC).", "Together these used 8.8 vCPU-minutes."]}}